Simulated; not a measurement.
{"formula": "SrSnSe3", "space_group": "P2_1/c", "property": "Mössbauer parameters", "of": {"nucleus": "119Sn"}, "method": {"name": "r²SCAN+rVV10", "program": "dft", "known_error": "In our tests its isomer shifts missed 27 measured ones by 0.12 mm/s on average, and its splittings were typically a quarter off, and too large for tin(II)."}, "notes": ["The parameters are for atoms at rest. Velocities are for the γ ray of 23.87 keV. The splitting has the sign of eQVzz, for the excited level's tabulated quadrupole moment Q of −132 mb (Stone, IAEA, INDC(NDS)-0833, 2021).", "The isomer shift is against CaSnO₃ or SnO₂, from the density at the nucleus by a straight line that is fitted to the measured shifts of 27 sites. How well it ranks similar crystals hasn't been tested.", "Spin–orbit coupling is left out, which can move the gradients at and beside Sn. In our tests it moved some heavy elements' by next to nothing, and Bi's in Bi₂Se₃ by over half.", "The remaining notes are on the crystal's structure and ground state.", "The gap in r²SCAN+rVV10 is typically 20 to 30% too narrow, by our tests."], "caution": "The crystal's structure or ground state is in some doubt; see the notes after the results.", "structure": {"cell": {"a": 7.846, "b": 6.691, "c": 10.835, "beta": 97.03}, "sites": [["Sr", "4e", 0.1516, 0.2312, 0.1593], ["Sn", "4e", 0.3996, 0.7379, 0.036], ["Se", "4e", 0.0961, 0.7241, 0.1032], ["Se", "4e", 0.3018, 0.0896, 0.9205], ["Se", "4e", 0.4521, 0.5691, 0.8294]], "relaxed_in": "r²SCAN+rVV10", "starting_structure": "a calculated one from the Alexandria database"}, "values": {"sites": {"Sn": {"isomer_shift_mm_per_s": 1.55, "quadrupole_splitting_mm_per_s": 0.65, "Vzz_1e21_V_per_m2": -7.67, "asymmetry": 0.34, "Vzz_axis": "towards a neighbouring Se"}}}, "ground_state": {"method": "r²SCAN+rVV10", "program": "dft", "energy_above_hull_meV_per_atom": 85, "magnetic_order": "none"}, "notes_on_the_results": {"notes": ["By Löwdin's projections, Sn's valence shell holds 1.25 s and 2.05 p electrons, of which the p orbital along the axis of Vzz holds 0.71 electrons, and the two across it 0.67 each on average. These counts move charge from anions to cations, so they compare only between sites with like neighbours, and to about 0.03 electron. In our tests an imbalance of under 0.2 electron followed the gradient poorly. In a few test crystals an s electron was worth about +3.6 mm/s of shift, and a p electron −0.4.", "The remaining notes are on the crystal's structure and ground state.", "The crystal's relaxation moved far from the starting structure.", "Another structure of this formula, one built by analogy with a form of SrSnS₃, in space group Pnma, lies 83 meV per atom below the crystal."]}, "run_times": {"this_property": ["r²SCAN+rVV10 single point with electric field gradients (20 atoms, 72 k-points): 20 s on 16 vCPUs (AMD EPYC).", "r²SCAN+rVV10 single point (20 atoms, 72 k-points): 32 s on 16 vCPUs (Intel Xeon).", "Together these used 14 vCPU-minutes."]}}